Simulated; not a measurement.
{"title": "the first reaction of Cl• near the Si–Si back bond of (*Si)₂SiCl₂, on Si(111), with one Cl on each top Si atom (after 1 Cl₂)", "sort": "an etchant's first reaction at a bond", "process": "chemical etching, by neutral molecules or atoms in a vacuum, with no ions, light or solvent", "equation": "the surface + Cl(g) → Cl (on the site's own Si46), with the surface's Si30–Si45 and Si43–Si46 (the named bond) parted, and Si45–Cl74 formed", "notation": "A star marks an atom that is bound to the rest of the solid, a dot a dangling bond, and (g) one molecule or atom in the gas.", "surface": "Si(111), with one Cl on each top Si atom. The surface had already been through (*Si)₃SiCl + Cl₂(g) → (*Si)₂SiCl₂ + *SiCl. Each earlier step gave the lowest such product that a search found, whatever its barrier. Cl74 also leans on Si46, at 2.6 Å, which the site's formula leaves out.", "molecules": ["Cl, chlorine atom"], "method": {"slab": "The slab was cut from the bulk crystal, with 3 bilayers and an H-capped back. The lowest bilayer and its H are held. For this record DFT relaxed all but the 27 held atoms of the slab's 74 (Si₅₄H₉Cl₁₁), in a periodic cell of 11.53 by 11.53 Å at 120° (1.15 nm²) that is 27.5 Å high.", "dft": "Plane-wave PAW DFT, with a cutoff of 510 eV (around which the plane waves fade out), a 2×2 mesh of k-points shifted from Γ by 0.5 and 0.5 of a step, Gaussian smearing of 0.01 eV and a dipole correction. Each gas is one molecule in a box, at the same cutoff. Structures were converged on r²SCAN+rVV10's own forces, to 0.03 eV/Å unless a doubt says otherwise, by our optimiser, in which a learned potential only chooses the next point. Each energy is then a single point with a search for lower electronic states, magnetic ones included. The values in HSE06-D3(BJ), rev-vdW-DF2 and RPBE are such single points on r²SCAN+rVV10's structures, and not those methods' own minima or saddles. RPBE has no dispersion term, so can put a state that dispersion binds, as it does a large adsorbed molecule, far too high.", "search": "Paths were searched with the potential PET-MAD (PET-MAD-S 1.6, learned from r²SCAN without spin), with D3(BJ) added. From 3 choices of reacting atoms it relaxed 128 poses with the bonds half made, tried to climb from 12 of them to saddles, and drove the bonds from 10 other starts, and found 11 paths, repeats included. The choices were of these sorts: at the reacting atom; at its neighbour. One of the lowest paths was then tried in DFT. Each saddle has a negative curvature in DFT, and was followed down on both sides. A lower path, or another reaction altogether, may exist. Any barrier between the gas and the path's start wasn't searched for in DFT. Beside those counts, a second search from 24 new starts, with another learned potential, offered DFT no further path. Paths that begin after some other reaction were refused.", "zero_point_terms": "They are harmonic, from the vibrations of 8 atoms at and around the reacting bonds, with all the others held.", "warnings": "The optimiser's points go through the program's interface for dynamics, which can warn of a trajectory's energy whenever the search jumps to an unrelated structure. A real change of electronic state at a given structure shows against its single point, and is then listed as a doubt."}, "known_errors": ["For five abstractions of H from silanes and germane by H or Br atoms in the gas, whose measured activation energies are 0.03 to 0.22 eV, r²SCAN+rVV10 and HSE06-D3(BJ) gave no barrier, and CCSD(T) on r²SCAN+rVV10's paths was 67% too low, so all missed our mark. The highest step of one atom's removal didn't predict the measured activation energies of eight whole etches of Si and SiO₂, and missed our mark. Three of those, all by halogens or their atoms, had a stage for which no path to a stable product was found, and the other five were off by 0.8 eV on average (about 80%).", "In a random 44 steps with a whole barrier, a harder search from another seed moved that by a mean 0.04 eV (3%), and lowered no highest saddle by over 0.05 eV, but in two it found only a barrier 0.3 or 0.5 eV (5 or 48%) higher. Of eight with a partial or stray path, it lowered one by 1.05 eV (75% of those barriers' mean). Of 11 with no barrier, it gave a saddle in one. ", "Energies are electronic ones, extrapolated to no smearing, with no zero-point, thermal or entropy terms and no spin–orbit coupling. They hold for this slab and coverage, and the slab's size wasn't varied for this case.", "A surface that earlier steps prepared may not be in its lowest form. ", "Only this bond was searched, so the etchant may react more easily at another. "], "doubts": ["Semilocal DFT spreads an unpaired electron too widely, which usually lowers a radical's barriers, and can remove them.", "Spin–orbit coupling is left out. It lowers a free halogen atom more than a bound one, so energies from the gas are too low, slightly for Cl and most for I.", "Some of these results are doubtful; see the notes after them."], "reacting_bonds": {"mechanism_searched": "A search for the cleavage of just this bond found no path from the whole etchant and surface. So this one asked only for the radical's binding to either of its atoms, and the equation tells what followed. A further try then did find a path for that cleavage, which has a record of its own.", "how_the_search_began": "at the reacting atom", "bonds_to_form": ["Si46–Cl75"]}, "outcome": "One saddle was found on the path.", "values": [{"quantity": "barrier", "definition": "The energy of the saddle less that of the path's start.", "eV": {"r²SCAN+rVV10": 0.28, "HSE06-D3(BJ)": 0.45, "rev-vdW-DF2": 0.17, "RPBE": 0.55}, "agreement": "The slab's 3 methods with dispersion span 0.28 eV, or 100% of r²SCAN+rVV10's value.", "zero_point_term_to_add_eV": {"r²SCAN+rVV10": -0.01}}, {"quantity": "saddle's energy from the gas", "definition": "The energy of the saddle less that of the reactants apart. It's negative where the saddle lies below the gas's level.", "eV": {"r²SCAN+rVV10": -0.11, "HSE06-D3(BJ)": 0.15, "rev-vdW-DF2": -0.35, "RPBE": 0.33}, "agreement": "The slab's 3 methods with dispersion disagree on the sign, and span 0.50 eV, or 455% of r²SCAN+rVV10's value. RPBE, without dispersion, has the opposite sign to r²SCAN+rVV10.", "zero_point_term_to_add_eV": {"r²SCAN+rVV10": 0.0}}, {"quantity": "reverse barrier", "definition": "The energy of the saddle less that of the path's end.", "eV": {"r²SCAN+rVV10": 2.53, "HSE06-D3(BJ)": 2.43, "rev-vdW-DF2": 2.3, "RPBE": 3.21}, "agreement": "The slab's 3 methods with dispersion span 0.23 eV, or 9% of r²SCAN+rVV10's value.", "zero_point_term_to_add_eV": {"r²SCAN+rVV10": 0.0}}, {"quantity": "adsorption energy", "definition": "The energy of the path's start less that of the reactants apart. It's negative where the gas binds, before it reacts. Only places near the reacting sites were searched.", "eV": {"r²SCAN+rVV10": -0.4, "HSE06-D3(BJ)": -0.31, "rev-vdW-DF2": -0.52, "RPBE": -0.22}, "agreement": "The slab's 3 methods with dispersion agree on the sign, and span 0.21 eV, or 53% of r²SCAN+rVV10's value. RPBE, without dispersion, has the same sign as r²SCAN+rVV10.", "zero_point_term_to_add_eV": {"r²SCAN+rVV10": 0.01}}, {"quantity": "reaction energy", "definition": "The energy of the path's end less that of the reactants apart. It's negative where the step releases energy. The product is the minimum in which this path ends, and may not be the lowest.", "eV": {"r²SCAN+rVV10": -2.64, "HSE06-D3(BJ)": -2.28, "rev-vdW-DF2": -2.65, "RPBE": -2.88}, "agreement": "The slab's 3 methods with dispersion agree on the sign, and span 0.37 eV, or 14% of r²SCAN+rVV10's value. RPBE, without dispersion, has the same sign as r²SCAN+rVV10.", "zero_point_term_to_add_eV": {"r²SCAN+rVV10": -0.01}}], "rate_constants": {"about": "log₁₀ of rates in s⁻¹ over one saddle at one site, by harmonic transition-state theory. Each takes its method's energies, and r²SCAN+rVV10's quantum vibrations of the atoms that the zero-point terms cover, with those under 50 cm⁻¹ raised to that. The spread is that of the methods with dispersion. It isn't the whole error, since tunnelling, other paths, anharmonic motion and the other atoms' entropy are left out. None is given where a barrier is too low for the theory, or from a molecule that the method binds by under 3kT. They haven't been checked against measurements, and aren't rates of growth or etching.", "tables": [{"of": "From the gas over the saddle. It's for a free site and an ideal gas at 1 Torr, and holds while adsorbed molecules mostly desorb again. None is given where they would mostly fill the site.", "rates": [{"celsius": 25, "log10_per_second": {"r²SCAN+rVV10": null, "HSE06-D3(BJ)": 1.4, "rev-vdW-DF2": null, "RPBE": -1.7}}, {"celsius": 250, "log10_per_second": {"r²SCAN+rVV10": null, "HSE06-D3(BJ)": 2.6, "rev-vdW-DF2": null, "RPBE": 0.8}}, {"celsius": 600, "log10_per_second": {"r²SCAN+rVV10": 4.8, "HSE06-D3(BJ)": 3.2, "rev-vdW-DF2": null, "RPBE": 2.2}}]}, {"of": "From the path's start over the saddle. The molecule can desorb instead, so this doesn't rank gases by how readily they react.", "rates": [{"celsius": 25, "log10_per_second": {"r²SCAN+rVV10": 7.4, "HSE06-D3(BJ)": 4.5, "rev-vdW-DF2": 9.4, "RPBE": 2.8}, "spread_in_decades": 4.9}, {"celsius": 250, "log10_per_second": {"r²SCAN+rVV10": 9.4, "HSE06-D3(BJ)": 7.8, "rev-vdW-DF2": 10.6, "RPBE": 6.8}, "spread_in_decades": 2.8}, {"celsius": 600, "log10_per_second": {"r²SCAN+rVV10": 10.5, "HSE06-D3(BJ)": 9.5, "rev-vdW-DF2": 11.2, "RPBE": null}, "spread_in_decades": 1.7}]}, {"of": "Backwards from the path's end over the saddle.", "rates": [{"celsius": 25, "log10_per_second": {"r²SCAN+rVV10": -31.3, "HSE06-D3(BJ)": -29.6, "rev-vdW-DF2": -27.4, "RPBE": -42.8}, "spread_in_decades": 3.9}, {"celsius": 250, "log10_per_second": {"r²SCAN+rVV10": -13.0, "HSE06-D3(BJ)": -12.0, "rev-vdW-DF2": -10.7, "RPBE": -19.5}, "spread_in_decades": 2.3}, {"celsius": 600, "log10_per_second": {"r²SCAN+rVV10": -3.2, "HSE06-D3(BJ)": -2.6, "rev-vdW-DF2": -1.9, "RPBE": -7.1}, "spread_in_decades": 1.3}]}]}, "states": {"about": "All of these are r²SCAN+rVV10's, unless a key names another method. An atom's number is its place in the cell, and a bonded neighbour is any atom within about 1.3 times the sum of the covalent radii, which at a saddle can be a mere contact. Energies count from the surface before the step, with any arriving gas far away. An imaginary wavenumber is from DFT's curvature along a direction that the optimiser's model gave, so its size is a lower limit. Bader's charges are left out where their basins were doubtful, and on a slab with covalent bonds between like atoms, where their signs can mislead. Löwdin's are on another scale, and are too positive by the electrons that their orbitals miss, as their mean shows. Atoms' moments are Hirshfeld's. A slab's gap and edges are those of the whole thin slab at its k-points, surface states and underside included, so they aren't the material's own. Those points omit Γ, so they can overstate even the slab's gap, and serve only to compare states. The dipole is the whole cell's, and is positive where its positive end is on top.", "in_order": [{"state": "the surface before the step", "is": "a minimum", "bonded_neighbours_Å": {"Si46": "Cl64 2.05, Cl73 2.06, Cl74 2.61, Si45 2.42, Si43 2.42"}, "loewdin_charges_e": {"Si46": 0.63, "mean of all atoms": 0.05}, "gap_eV": {"r²SCAN+rVV10": 1.47, "HSE06-D3(BJ)": 1.9}, "band_edges_from_the_vacuum_eV": {"r²SCAN+rVV10": {"highest_filled": -6.08, "lowest_empty": -4.61}, "HSE06-D3(BJ)": {"highest_filled": -6.4, "lowest_empty": -4.51}}, "dipole_e_Å": -0.67}, {"state": "the arriving gas", "is": "an atom of Cl", "bonded_neighbours_Å": {"Cl75": "none"}, "loewdin_charges_e": {"Cl75": 0.01, "mean of all atoms": 0.01}, "moments_muB": {"molecule": 1.0, "Cl75": 1.0}}, {"state": "the path's start", "is": "a minimum", "energy_eV": -0.4, "lengths_Å": {"Si46–Cl75": 4.04}, "bonded_neighbours_Å": {"Si46": "Cl73 2.05, Cl64 2.09, Cl74 2.58, Si45 2.42, Si43 2.43", "Cl75": "none"}, "loewdin_charges_e": {"Si46": 0.61, "Cl75": -0.22, "mean of all atoms": 0.05}, "moments_muB": {"cell": 1.0, "Cl75": 0.72, "Cl64": 0.17}, "gap_eV": {"r²SCAN+rVV10": 0.56, "HSE06-D3(BJ)": 1.12}, "dipole_e_Å": -1.04}, {"state": "the saddle", "is": "a saddle", "energy_eV": -0.11, "lengths_Å": {"Si46–Cl75": 2.76}, "imaginary_wavenumber_per_cm": 210, "bonded_neighbours_Å": {"Si46": "Cl73 2.05, Cl64 2.07, Si45 2.47, Si43 2.52", "Cl75": "none"}, "loewdin_charges_e": {"Si46": 0.66, "Cl75": -0.3, "mean of all atoms": 0.05}, "moments_muB": {"cell": 1.0, "Cl75": 0.45, "Cl64": 0.15, "Cl66": 0.11}, "gap_eV": {"r²SCAN+rVV10": 0.24, "HSE06-D3(BJ)": 0.56}, "dipole_e_Å": -0.81}, {"state": "the path's end", "is": "a minimum", "energy_eV": -2.64, "lengths_Å": {"Si46–Cl75": 2.04}, "bonded_neighbours_Å": {"Si46": "Cl73 2.03, Cl64 2.03, Cl75 2.04, Si45 2.45", "Cl75": "Si46 2.04"}, "loewdin_charges_e": {"Si46": 0.91, "Cl75": -0.2, "mean of all atoms": 0.05}, "moments_muB": {"cell": 1.0, "Si43": 0.47}, "gap_eV": {"r²SCAN+rVV10": 0.53, "HSE06-D3(BJ)": 0.85}, "dipole_e_Å": -0.56, "other_bonds_since_the_reactants": "Si45–Cl74 formed, and Si30–Si45, Si43–Si46 and Si46–Cl74 parted"}]}, "structures": {"about": "Positions in Å of the reacting groups and the atoms that hold them, with the vacuum along +z. The minima and saddles are r²SCAN+rVV10's. The slab is periodic in its plane, so two bonded atoms may be printed a cell apart.", "the path's start": "Si43 1.66 5.41 14.00; Si45 3.65 2.11 14.02; Si46 3.06 4.00 15.41; Cl64 2.11 3.55 17.21; Cl73 4.61 5.00 16.31; Cl74 4.26 4.82 13.28; Cl75 3.80 2.64 19.14", "the saddle": "Si43 1.67 5.35 14.05; Si45 3.71 2.16 14.15; Si46 3.06 4.01 15.66; Cl64 1.85 3.91 17.33; Cl73 4.37 5.46 16.29; Cl74 4.22 4.83 13.30; Cl75 4.34 2.57 17.64", "the path's end": "Si43 1.78 5.66 13.62; Si45 3.97 2.18 15.32; Si46 3.95 2.49 17.75; Cl64 2.38 3.69 18.27; Cl73 5.59 3.48 18.43; Cl74 4.31 4.43 14.98; Cl75 3.83 0.76 18.82"}, "notes_on_the_results": {"doubts": ["The layer is crowded, with a Cl of the reacting atom 3.05 Å from another atom's, and the energies include that strain or its relief.", "By the path's end, Si30–Si45, Si43–Si46 and Si46–Cl74 parted too. The search didn't ask for that, and the energies include it.", "In the surface before the step Cl74 lies 2.2 Å under Si46, where it may not get directly from the gas.", "In the path's end Cl74 bridges Si37 and Si45, which the equation doesn't show.", "The program warned of the electronic state or energy of the path's end (changed spin)."]}, "run_times": ["search for the lowest product with the learned potential PET-MAD and D3(BJ), 2 runs (74 to 75 atoms): 124 to 251 s each on 16 vCPUs (AMD EPYC).", "r²SCAN+rVV10 relaxation, with the learned potential PET-MAD choosing the steps, 13 runs (72 to 75 atoms): 22 to 1,551 s each on 16 vCPUs (AMD EPYC, Intel Xeon).", "r²SCAN+rVV10 single point, with a search for lower electronic states, 19 runs (72 to 75 atoms): 39 to 382 s each on 16 vCPUs (AMD EPYC, Intel Xeon).", "r²SCAN+rVV10 relaxation of a molecule in the DFT code, with the learned potential PET-MAD choosing the steps, 2 runs (1 to 2 atoms): 10 to 75 s each on 8 vCPUs (AMD EPYC).", "r²SCAN+rVV10 single point of a molecule in the DFT code, with a search for lower electronic states, 2 runs (1 to 2 atoms): 13 to 127 s each on 8 vCPUs (AMD EPYC).", "relaxations with the learned potential PET-MAD and D3(BJ) (74 atoms): 126 s on 8 vCPUs (AMD EPYC).", "search for the step's paths with the learned potential PET-MAD and D3(BJ), 2 runs (75 atoms): 1,415 to 2,133 s each on 16 vCPUs (AMD EPYC).", "starts for a second search with the learned potential PET-MAD and D3(BJ), 2 runs (75 atoms): 162 to 238 s each on 8 vCPUs (AMD EPYC).", "searches for saddles and their ends with a learned potential, and not DFT, 2 runs (75 atoms): 22 to 94 s each on one shared H100.", "r²SCAN+rVV10 search for saddles and their ends in the DFT code, with the learned potential PET-MAD choosing the steps, 2 runs (75 atoms): 876 to 3,030 s each on 16 vCPUs (AMD EPYC, Intel Xeon).", "rev-vdW-DF2 single point of a molecule in the DFT code, with a search for lower electronic states (1 atoms): 102 s on 8 vCPUs (AMD EPYC).", "RPBE single point of a molecule in the DFT code, with a search for lower electronic states (1 atoms): 35 s on 8 vCPUs (AMD EPYC).", "HSE06-D3(BJ) single point of a molecule in the DFT code, with a search for lower electronic states (1 atoms): 33 s on 8 vCPUs (AMD EPYC).", "rev-vdW-DF2 single point, with a search for lower electronic states, 3 runs (74 to 75 atoms): 34 to 109 s each on 16 vCPUs (AMD EPYC, Intel Xeon, Intel Xeon 6975P-C).", "RPBE single point, with a search for lower electronic states, 3 runs (74 to 75 atoms): 24 to 107 s each on 16 vCPUs (AMD EPYC).", "HSE06-D3(BJ) single point, with a search for lower electronic states, 2 runs (74 to 75 atoms): 16 to 21 s each on one H100.", "HSE06-D3(BJ) single point, with a search for lower electronic states (75 atoms): 18 s on one H200.", "r²SCAN+rVV10 force constants by finite differences in the DFT code, 11 runs (74 to 75 atoms): 506 to 2,182 s each on 16 vCPUs (AMD EPYC, AMD EPYC 9755, Intel Xeon, Intel Xeon 6975P-C, Intel Xeon Platinum 8488C).", "r²SCAN+rVV10 force constants by finite differences in the DFT code (1 atoms): 80 s on 8 vCPUs (AMD EPYC).", "rev-vdW-DF2 single points on 3 structures in the DFT code, with a search for lower electronic states, 2 runs (75 atoms): 178 to 190 s each on 16 vCPUs (AMD EPYC).", "RPBE single points on 3 structures in the DFT code, with a search for lower electronic states, 2 runs (75 atoms): 174 to 331 s each on 16 vCPUs (AMD EPYC, Intel Xeon).", "HSE06-D3(BJ) single points on 3 structures in the DFT code, with a search for lower electronic states, 2 runs (75 atoms): 48 to 55 s each on one H100.", "search for open lines to the bond with the learned potential PET-MAD and D3(BJ) (75 atoms): 568 s on 16 vCPUs (Intel Xeon).", "r²SCAN+rVV10 search for a direct attack in the DFT code, with the learned potential PET-MAD choosing the steps, 5 runs (75 atoms): 797 to 2,465 s each on 16 vCPUs (AMD EPYC, Intel Xeon).", "first guesses at the step's saddles with the learned potential PET-MAD and D3(BJ) (75 atoms): 201 s on 16 vCPUs (AMD EPYC).", "relaxations with a learned potential, and not DFT (75 atoms): 32 s on one shared H100.", "checks of the proposed structures with the learned potential PET-MAD and D3(BJ) (75 atoms): 15 s on 8 vCPUs (Intel Xeon).", "search for an intact product with the learned potential PET-MAD and D3(BJ) (75 atoms): 246 s on 16 vCPUs (AMD EPYC).", "single points of a molecule or a capped cluster in HSE06-D3(BJ), ωB97M-V, r²SCAN+rVV10, in a triple-zeta basis, in the DFT code, 4 runs (1 to 26 atoms): 4 to 217 s each on 8 vCPUs (AMD EPYC, Intel Xeon).", "CCSD(T) of a molecule or a capped cluster in a triple-zeta basis, with MP2 in a quadruple-zeta one, in the DFT code, 3 runs (25 to 26 atoms): 154 to 7,349 s each on 32 vCPUs (AMD EPYC, Intel Xeon).", "CCSD(T) of a molecule or a capped cluster in a triple-zeta basis, with MP2 in a quadruple-zeta one, in the DFT code (1 atoms): 3 s on 8 vCPUs (AMD EPYC)."]}